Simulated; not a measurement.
{"formula": "Fe5Ni2", "space_group": "I4/mmm", "property": "Bader charges", "method": {"name": "r²SCAN, with Bader's analysis of the density", "program": "our DFT code", "known_error": "In our tests on over 100 crystals, our DFT code's and VASP's mean charges of an element differed by 0.01 e in the median, and by about 0.3 e at most, in perchlorates, where our DFT code's match a calculation with all the electrons."}, "notes": ["Sites are numbered by element in the order of the structure's list, and are given only where an element's atoms differ by 0.05 e or more.", "A Bader charge is not an oxidation state: in a salt it's usually smaller, and in an alloy it also counts how the atoms share the space.", "Our own script averages the atoms' charges, and gives any maximum of the density on a bond between two like atoms of a non-metal or metalloid to those atoms.", "Electrons between the atoms, as in an electride, count as an atom's unless the density has a maximum there.", "The remaining notes are on the crystal's structure and ground state.", "r²SCAN puts the magnetic metals Cr, Fe and Co too low in energy beside many of their compounds, so one that has been made can seem unstable, most of all where that element is among its competing phases.", "r²SCAN can give a metal moments that are too large, or that the real one lacks, and can choose the wrong order."], "caution": "The crystal's structure or ground state is in some doubt; see the notes after the results.", "structure": {"cell": {"a": 2.844, "c": 19.848}, "sites": [["Fe", "2a", 0, 0, 0], ["Fe", "4e", 0, 0, 0.146], ["Fe", "4e", 0, 0, 0.428], ["Ni", "4e", 0, 0, 0.2872]], "relaxed_in": "r²SCAN", "starting_structure": "a calculated one from the Alexandria database"}, "values": {"mean_charges_e": {"Fe": 0.1, "Ni": -0.24}, "charges_of_unlike_sites_e": {"Fe1": 0.01, "Fe2": 0.23, "Fe3": 0.01}, "mean_basin_volumes_Å3": {"Fe": 11.4, "Ni": 11.7}}, "ground_state": {"method": "r²SCAN", "program": "our DFT code", "energy_above_hull_meV_per_atom": 46, "magnetic_order": "ferromagnetic", "kind_of_order_is_decided_in_this_method": false}, "notes_on_the_results": {"notes": ["The remaining notes are on the crystal's structure and ground state.", "The magnetic order is undecided, since the lowest states are too close to rank with confidence."]}, "run_times": {"this_property": ["Our DFT code, r²SCAN single point with Bader charges (7 atoms, 1,152 k-points, spin-polarised): 66 s on 4 vCPUs (AMD EPYC)."]}}